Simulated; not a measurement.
{"formula": "Ti3Ga", "space_group": "P6_3/mmc", "property": "surface energy and work function", "of": {"face": "(1 0 -1 1)", "termination": "TiGa, with 2 Ti at 1.12 Å beneath it as cut"}, "method": {"name": "r²SCAN on a slab", "program": "dft", "known_error": "In our r²SCAN tests, work functions were 0.2 eV too low on average and up to 0.7 (37 faces of 16 crystals), and five elements' mean surface energies within 21% of measurement; compounds' are untested."}, "notes": ["The surface stress is rough: in our test on one face of a metal, it went from 0.8 to 1.9 N/m with the mesh and the thickness.", "The cut breaks 26.1 Ti–Ga (2.81 to 2.84 Å) and 26.1 Ti–Ti (2.86 to 2.91 Å) bonds per nm², for the two new faces together.", "The slab is bare and stoichiometric. A learned potential (PET-OMat) chose its cut and starting positions, from which r²SCAN relaxed it. A reconstruction may have been missed, and no other thickness was tried."], "structure": {"cell": {"a": 5.683, "c": 4.62}, "sites": [["Ti", "6h", 0.8293, 0.6586, 0.25], ["Ga", "2c", "1/3", "2/3", 0.25]], "relaxed_in": "r²SCAN", "starting_structure": "a measured one from the Crystallography Open Database", "slab": {"atoms": 32, "thickness_A": 13.5, "surface_cell": {"a": 5.68, "b": 7.32, "gamma": 67.2}}}, "values": {"surface_energy_J_per_m2": 2.19, "work_function_eV": 4.0, "tensile_surface_stress_averaged_over_directions_N_per_m": 1.7, "outer_atoms_move_out_from_slab_middle_A": {"Ti": -0.11, "Ga": -0.11}}, "ground_state": {"method": "r²SCAN", "program": "dft", "energy_above_hull_meV_per_atom": 0, "magnetic_order": "none"}, "run_times": {"this_property": ["The learned potential PET-OMat, first guess at the structure, which DFT may not use (8 atoms): 7 s on 4 vCPUs (Intel Xeon).", "The learned potential PET-OMat, screening and relaxations of candidate slabs, 3 runs (at most 112 atoms): from 33 s (1 face) to 1.7 min (12 faces) on 16 vCPUs, summing to 2.9 min.", "r²SCAN relaxation in a fixed cell (24 atoms, 49 k-points, cell with vacuum, 5 steps): 53 s on 4 vCPUs (Intel Xeon Platinum 8124M).", "r²SCAN relaxation in a fixed cell, 2 runs (cell with vacuum, 5 steps): 31 s (24 atoms, 56 k-points) and 34 s (32 atoms, 49 k-points) on 16 vCPUs (AMD EPYC).", "r²SCAN single point, 4 runs: from 10 s (8 atoms, 1,500 k-points) to 47 s (8 atoms, 2,000 k-points) on 4 vCPUs, summing to 2.2 min.", "r²SCAN single point, 2 runs (cell with vacuum): 31 s (24 atoms, 120 k-points) and 37 s (32 atoms, 100 k-points) on 16 vCPUs (AMD EPYC).", "Together these used 95 vCPU-minutes.", "These runs were for 3 cuts of its faces together."]}}